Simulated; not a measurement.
{"material": "amorphous Ge₁₈S₈₂", "family": "infrared chalcogenide glasses", "design": {"base": "S", "second": "Ge", "second_percent": 18, "third": null, "third_percent": 0, "fourth": null, "fourth_percent": 0}, "nominal_atomic_percent": {"Ge": 18.0, "S": 82.0}, "method": "One cell of this glass, which learned potentials quenched from the melt and DFT then relaxed. One cell's values scatter about the glass's. The melts were cooled under a load, which was chosen to bring six trial glasses near their measured densities. So fast a quench leaves more disorder than a real glass has, and the composition may really crystallise or unmix. VASP then calculated the cells in r²SCAN+rVV10 at one k-point, without spin. A cell counts as relaxed if no force is over 0.15 eV/Å. A learned potential proposes how the ions follow a strain or a field, and directions in which it slides are pinned. That can leave one cell's modulus a fifth too high. The moduli are Voigt's averages, an upper bound. Neighbours are counted within 0.4 Å of the sum of their covalent radii but not across four-membered rings, and their means are over the atoms. The mean bond length averages each kind of bond's median. The formation energy is from the elements' crystals and molecules, whose runs had their own cutoff and k-meshes, with no correction. The electrons' responses are plain r²SCAN's. The spectrum is of independent electrons on a finer mesh, with the empty bands raised by HSE06's shift. Tauc's line is fitted where α is 100,000 to 400,000 per cm. The index is at 1550 nm, from that spectrum alone. The index leaves out the defects' absorption, below the Tauc gap or under 0.25 eV in r²SCAN. A nearly gapless cell's index can be a fifth from the others'.", "check_against_measurements": {"summary": "Against measurements on chalcogenide films and glasses, this method's mean error, and its root-mean-square error in a change, were: density 3% low and 4% (32 cases, and 1 with no value); Young's modulus 14% low and 20% (32 cases); index 7% high and 11% (18 cases); dielectric constant κ 4% high and 24% (8 cases, and 2 with no value); Tauc gap 22% low and 29% (27 cases). Over amorphous materials of all sorts, they were 1% high and 2% for 50 bond lengths, and 1% high and 13% for 53 coordination numbers. Between like materials the Tauc gap did no better than predicting no change. There were too few cases to judge dielectric constant κ. No formation energy or thermal conductivity was compared.", "properties": {"density": {"bar": "met", "least_change_taken_as_resolved": "10%"}, "Young's modulus": {"bar": "missed, with an error in a change of 20%, against a bar of 13% and 44% for predicting no change", "least_change_taken_as_resolved": "22%"}, "refractive index": {"bar": "missed, with an error in a change of 11%, against a bar of 3.5% and 22% for predicting no change", "least_change_taken_as_resolved": "13%"}, "mean bond length": {"bar": "missed, with an error in a change of 2.7% among films, against a bar of 2% and 22% for predicting no change", "least_change_taken_as_resolved": "4%"}, "mean coordination number": {"bar": "missed, with an error in a change of 13% (15% among films), against a bar of 10% and 69% for predicting no change", "least_change_taken_as_resolved": "17%"}}, "failed": {"Tauc gap, between like materials": "an error in a change of 29%, against a bar of 9% and 24% for predicting no change"}}, "atoms_in_the_cell": {"Ge": 18, "S": 82}, "density_g_per_cm3": 2.328, "youngs_modulus_gpa": 11.228, "mean_coordination": 2.36, "mean_bond_length_angstrom": 2.168, "formation_energy_ev_per_atom": -0.111, "bulk_modulus_gpa": 9.617, "shear_modulus_gpa": 4.301, "failures": [], "structure_from_the_learned_potential": {"cubic_cell_side_angstrom": 14.132, "positions_angstrom": {"Ge": [[13.792, 12.339, 11.445], [8.228, 12.859, 3.594], [12.35, 13.893, 0.045], [10.723, 13.854, 11.129], [6.726, 1.682, 2.856], [5.621, 2.01, 13.872], [9.146, 12.015, 8.699], [6.481, 13.088, 0.735], [6.36, 3.789, 7.352], [12.938, 5.733, 6.817], [7.522, 7.233, 6.078], [13.243, 12.539, 2.905], [2.193, 11.443, 10.525], [6.831, 10.802, 6.163], [4.943, 3.315, 10.52], [3.814, 1.752, 5.96], [1.441, 0.07, 4.556], [0.724, 3.063, 6.175]], "S": [[10.616, 13.277, 5.891], [10.838, 8.407, 12.869], [6.349, 0.099, 12.944], [3.024, 7.792, 13.207], [8.359, 4.068, 6.356], [3.748, 12.682, 11.674], [12.647, 8.635, 8.194], [3.542, 13.823, 5.199], [0.745, 6.131, 0.807], [4.874, 5.275, 6.508], [5.561, 7.068, 7.202], [2.371, 7.406, 11.274], [8.442, 9.249, 6.113], [6.412, 11.726, 4.179], [14.109, 14.033, 12.842], [2.73, 6.091, 0.134], [1.851, 3.14, 12.474], [6.923, 8.023, 2.84], [3.249, 4.597, 9.741], [3.488, 1.543, 0.641], [0.788, 7.86, 3.627], [12.64, 5.618, 9.077], [4.515, 1.181, 9.903], [8.724, 13.608, 10.224], [6.831, 3.961, 9.521], [8.336, 0.896, 4.165], [2.612, 8.146, 4.521], [9.231, 10.001, 9.724], [10.103, 8.836, 0.541], [11.012, 6.833, 2.894], [12.098, 0.324, 3.313], [0.301, 4.373, 12.111], [13.078, 10.891, 4.426], [6.174, 10.786, 10.485], [8.56, 12.651, 1.388], [0.727, 12.824, 9.556], [11.45, 5.256, 1.66], [5.265, 11.202, 0.696], [11.617, 8.558, 1.954], [6.423, 9.94, 13.689], [5.817, 1.678, 6.905], [10.04, 5.397, 0.118], [5.473, 3.837, 12.623], [10.922, 6.225, 12.659], [2.22, 3.072, 0.461], [3.791, 9.133, 3.146], [7.413, 2.611, 0.969], [12.739, 3.239, 12.119], [3.696, 11.388, 7.714], [5.349, 14.12, 2.362], [7.446, 6.418, 3.984], [10.432, 0.382, 13.223], [0.509, 11.389, 5.692], [11.401, 1.413, 9.772], [12.332, 7.85, 6.31], [11.665, 11.815, 11.131], [3.82, 3.083, 4.112], [11.512, 7.33, 9.297], [10.025, 11.871, 4.466], [0.938, 5.279, 6.308], [3.03, 9.938, 9.124], [0.8, 5.958, 2.834], [12.742, 1.303, 1.628], [1.27, 13.075, 2.657], [5.336, 9.664, 11.97], [5.801, 3.47, 3.876], [3.163, 0.449, 11.324], [11.853, 4.109, 5.707], [3.857, 6.516, 10.168], [13.184, 2.13, 10.349], [12.741, 2.627, 6.828], [4.98, 7.744, 2.205], [7.326, 12.485, 7.519], [11.091, 12.208, 7.537], [0.79, 10.496, 11.995], [4.599, 10.222, 6.352], [2.226, 2.14, 7.508], [0.951, 2.23, 4.116], [12.337, 11.861, 0.996], [8.998, 5.881, 7.122], [0.155, 13.337, 6.198], [7.298, 9.408, 9.438]]}}, "structure_relaxed_by_dft": {"cubic_cell_side_angstrom": 14.108, "positions_angstrom": {"Ge": [[13.748, 12.345, 11.393], [8.203, 12.821, 3.611], [12.315, 13.908, 0.014], [10.697, 13.878, 11.088], [6.688, 1.67, 2.879], [5.551, 1.995, 13.879], [9.126, 12.048, 8.681], [6.451, 13.084, 0.748], [6.34, 3.795, 7.352], [12.792, 5.651, 6.676], [7.601, 7.193, 6.172], [13.24, 12.5, 2.84], [2.189, 11.433, 10.523], [6.832, 10.758, 6.186], [4.908, 3.287, 10.474], [3.767, 1.728, 6.001], [1.456, 0.011, 4.551], [0.638, 2.977, 6.144]], "S": [[10.631, 13.265, 5.859], [11.052, 8.507, 13.053], [6.338, 0.103, 12.928], [2.918, 7.868, 13.128], [8.352, 4.049, 6.362], [3.706, 12.696, 11.703], [12.549, 8.605, 7.92], [3.558, 13.759, 5.225], [0.776, 6.199, 0.875], [4.9, 5.303, 6.47], [5.624, 7.042, 7.273], [2.24, 7.302, 11.248], [8.502, 9.235, 6.161], [6.392, 11.665, 4.181], [14.059, 14.074, 12.758], [2.795, 6.299, 0.27], [1.961, 3.475, 12.483], [7.057, 8.04, 2.987], [3.206, 4.546, 9.656], [3.424, 1.579, 0.646], [0.907, 7.83, 3.742], [12.548, 5.612, 8.936], [4.434, 1.157, 9.883], [8.689, 13.673, 10.165], [6.791, 4.017, 9.521], [8.29, 0.877, 4.21], [2.75, 8.07, 4.562], [9.131, 10.042, 9.744], [10.106, 8.709, 0.657], [11.001, 6.581, 2.923], [12.12, 0.309, 3.274], [0.215, 4.443, 12.135], [13.002, 10.876, 4.385], [6.049, 10.859, 10.399], [8.541, 12.666, 1.393], [0.741, 12.826, 9.517], [11.64, 5.182, 1.584], [5.249, 11.175, 0.728], [11.533, 8.416, 2.2], [6.328, 9.935, 13.622], [5.752, 1.664, 6.987], [10.272, 5.386, 14.09], [5.419, 3.808, 12.59], [11.22, 6.335, 12.642], [2.32, 3.23, 0.466], [3.897, 9.061, 3.15], [7.35, 2.638, 0.994], [12.759, 3.151, 12.086], [3.564, 11.275, 7.632], [5.289, 14.101, 2.374], [7.533, 6.376, 4.077], [10.386, 0.432, 13.183], [0.484, 11.329, 5.633], [11.409, 1.429, 9.714], [12.143, 7.729, 6.079], [11.611, 11.82, 11.094], [3.812, 3.061, 4.154], [11.483, 7.379, 9.139], [10.045, 11.861, 4.44], [0.854, 5.194, 6.263], [2.951, 9.881, 9.109], [0.85, 5.945, 2.877], [12.788, 1.308, 1.611], [1.305, 12.986, 2.64], [5.234, 9.726, 11.896], [5.802, 3.441, 3.968], [3.121, 0.494, 11.387], [11.754, 3.985, 5.561], [3.737, 6.484, 10.088], [13.207, 2.121, 10.294], [12.614, 2.516, 6.721], [5.167, 7.737, 2.239], [7.336, 12.516, 7.453], [11.076, 12.209, 7.525], [0.752, 10.499, 11.982], [4.614, 10.125, 6.374], [2.121, 2.059, 7.519], [0.985, 2.178, 4.079], [12.322, 11.849, 0.912], [9.023, 5.8, 7.255], [0.161, 13.267, 6.191], [7.192, 9.518, 9.358]]}}, "run_times": ["melt and quench on a learned NEP in LAMMPS, and an anneal on PET-MAD-S 1.6, 6 runs (100 atoms): 904 to 1,274 s each on 4 vCPUs (AMD EPYC, Intel Xeon).", "r²SCAN+rVV10 relaxation in VASP, 6 runs (100 atoms): 247 to 1,029 s each on 16 vCPUs (AMD EPYC, Intel Xeon).", "r²SCAN response to a field in VASP, 4 runs (100 atoms): 1,611 to 2,127 s each on 16 vCPUs (AMD EPYC, Intel Xeon).", "r²SCAN+rVV10 force constants in VASP, 4 runs (100 atoms): 621 to 966 s each on 16 vCPUs (AMD EPYC, Intel Xeon).", "r²SCAN+rVV10 elastic constants in VASP, 6 runs (100 atoms): 717 to 1,658 s each on 16 vCPUs (AMD EPYC, Intel Xeon).", "HSE06 levels in VASP, 4 runs (100 atoms): 132 to 223 s each on 16 vCPUs (AMD EPYC, Intel Xeon).", "r²SCAN optical spectrum in VASP, 4 runs (100 atoms): 341 to 470 s each on 16 vCPUs (AMD EPYC, Intel Xeon)."]}